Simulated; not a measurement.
{"formula": "TiPd14Cu", "space_group": "P4/mmm", "property": "relaxed structure and formation energy", "method": {"name": "r²SCAN", "program": "dft", "known_error": "On alloys and other crystals with few anions or none in our tests, it missed measured formation enthalpies by 0.05 eV per atom and volumes by 1.5% on average. Its competing phases and elements may have used any of our builds. Put on one zero, their energies agreed within 0.13 meV per atom in nine of ten, but about one magnetic run in fifty ended in another state."}, "notes": ["A learned potential took the relaxation's first steps, and DFT finished it. No distortion of lower symmetry was looked for, except any that an order of spins or orbitals brings, so the crystal may be unstable against one.", "The hull is built from a list of measured and predicted phases of these elements, in the same method. Most of those were relaxed by a learned potential and then loosely by DFT, which in a few left the potential's cell as it was.", "In our tests the cohesive energies of 22 transition metals missed by 0.4 eV per atom on average, and a compound carries its elements' errors in proportion.", "The states at the Fermi level are averaged over about 0.1 eV.", "A label such as Pd1 counts that element's sites, in the structure's order.", "The formation energy is relative to ω-Ti (lower in r²SCAN than its usual form), fcc Pd (ferromagnetic in r²SCAN, unlike the real metal; the moments lower that metal by about 10 meV per Pd atom) and fcc Cu.", "Our list of phases has no other structure of this formula, so none was compared."], "structure": {"cell": {"a": 5.515, "c": 7.736}, "sites": [["Ti", "1a", 0, 0, 0], ["Pd", "1b", 0, 0, 0.5], ["Pd", "1d", 0.5, 0.5, 0.5], ["Pd", "2e", 0, 0.5, 0.5], ["Pd", "2f", 0, 0.5, 0], ["Pd", "8r", 0.2487, 0.2487, 0.2421], ["Cu", "1c", 0.5, 0.5, 0]], "relaxed_in": "r²SCAN", "before_relaxation": {"source": "a calculated one from the Alexandria database", "space_group": "P4/mmm", "cell": {"a": 5.592, "c": 7.792}, "sites": [["Ti", "1a", 0, 0, 0], ["Pd", "1b", 0, 0, 0.5], ["Pd", "1d", 0.5, 0.5, 0.5], ["Pd", "2e", 0, 0.5, 0.5], ["Pd", "2f", 0, 0.5, 0], ["Pd", "8r", 0.2485, 0.2485, 0.2423], ["Cu", "1c", 0.5, 0.5, 0]]}}, "values": {"formation_energy_eV_per_atom": -0.202, "energy_above_hull_meV_per_atom": 15, "cohesive_energy_eV_per_atom": 4.33, "band_gap_eV": 0.0, "states_at_fermi_level_per_eV_per_atom": 1.03, "unenhanced_sommerfeld_coefficient_mJ_per_K2_per_mol_of_atoms": 2.44, "density_g_per_cm3": 11.3, "volume_Å3_per_atom": 14.7, "magnetic_order": "none", "dimensions_of_bonding": 3, "is_polar": false, "nearest_neighbours_Å": {"Pd–Pd": 2.7, "Ti–Pd": 2.7, "Pd–Cu": 2.71}, "neighbours": {"Ti": "12 Pd (8 at 2.70 and 4 at 2.76 Å) [cuboctahedron]", "Pd1, Pd2 and Pd3": "12 Pd at 2.76 to 2.80 Å [cuboctahedron]", "Pd4": "8 Pd at 2.70 Å, 2 Ti at 2.76 Å and 2 Cu at 2.76 Å [cuboctahedron]", "Pd5": "1 Ti at 2.70 Å, 10 Pd at 2.70 to 2.80 Å and 1 Cu at 2.71 Å [cuboctahedron]", "Cu": "12 Pd (8 at 2.71 and 4 at 2.76 Å) [cuboctahedron]"}, "shortest_distances_of_other_pairs_Å": {"Ti–Cu": 3.9}, "lowest_mixture_of_other_formulas": [{"formula": "TiPd8", "space_group": "I4/mmm", "share_of_atoms": 0.562, "formation_energy_eV_per_atom": -0.357, "structure_is_by_analogy": true}, {"formula": "Pd", "share_of_atoms": 0.312}, {"formula": "PdCu", "space_group": "Pm-3m", "share_of_atoms": 0.125, "formation_energy_eV_per_atom": -0.124, "structure_is_from": "the Materials Project"}], "energy_above_that_mixture_meV_per_atom": 15}, "notes_on_the_results": {"notes": ["No lower state came from starting with parallel or opposed spins."]}, "run_times": {"relaxation_and_ground_state": ["The learned potential PET-MAD, first guess at the structure, which DFT may not use (16 atoms): 12 s on 4 vCPUs (AMD EPYC).", "r²SCAN single point, 8 runs (16 atoms): from 18 s (150 k-points, light settings) to 47 s (150 k-points, spin-polarised, light settings) on 4 vCPUs, summing to 3.2 min.", "r²SCAN single point, 4 runs (16 atoms): from 10 s (150 k-points, spin-polarised, light settings) to 38 s (864 k-points) on 16 vCPUs, summing to 92 s.", "r²SCAN relaxation (16 atoms, 150 k-points, 5 steps): 8 s on 16 vCPUs (AMD EPYC).", "r²SCAN single point with band energies (16 atoms, 245 k-points, bands at 100 k-points): 19 s on 16 vCPUs (Intel Xeon).", "Together these used 45 vCPU-minutes."]}}